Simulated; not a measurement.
{"formula": "Ti2Ni2GaBi", "space_group": "I-42d", "property": "refractive index and optical absorption", "method": {"name": "r²SCAN with spin–orbit coupling, by independent particles, with the shift that would give HSE06's gap without the coupling, and without excitons, local fields or phonons", "program": "dft", "known_error": "In our tests it missed 15 measured gaps of compounds of Tl, Pb or Bi by 0.4 eV on average, mostly too low, and eight refractive indices were 4% too high."}, "notes": ["Each transition is smeared by 0.1 eV, which limits how well an onset is placed.", "The onsets share the error of HSE06's gap. In our tests on eight compounds of Cr, Fe, Co or Ni without moments, HSE06's gap was always wider than the measured one, by 0.5 to 2.3 eV, about as much as it lay above plain r²SCAN's.", "The remaining notes are on the crystal's structure and ground state.", "Without spin–orbit coupling, the gap in r²SCAN of a compound of Pb, Bi or Po can be far wider than the real one, as it is in PbTe and Bi₂Te₃."], "structure": {"cell": {"a": 5.861, "c": 11.673}, "sites": [["Ti", "8c", 0, 0, 0.24], ["Ni", "8d", 0.2344, 0.25, 0.125], ["Ga", "4a", 0, 0, 0], ["Bi", "4b", 0, 0, 0.5]], "relaxed_in": "r²SCAN", "starting_structure": "a calculated one from the Open Quantum Materials Database"}, "values": {"refractive_index_at_long_wavelengths": 4.79, "electronic_permittivity": 22.9, "refractive_index_at_589_nm": 4.61, "refractive_index_at_589_nm_by_polarisation": {"across c": 4.76, "along c": 4.31}, "birefringence_at_long_wavelengths": 0.012, "birefringence_at_589_nm": 0.445, "abbe_number": null, "onset_of_direct_absorption_at_1_per_μm_eV": 1.03, "onset_above_band_gap_eV": 0.45, "onset_of_direct_absorption_at_10_per_μm_eV": 1.33, "direct_absorption_at_589_nm_per_μm": 61, "efficiency_of_an_ideal_solar_cell_0.5_μm_thick_by_direct_absorption_percent": 13.6}, "ground_state": {"method": "r²SCAN", "program": "dft", "energy_above_hull_meV_per_atom": 0, "magnetic_order": "none"}, "notes_on_the_results": {"notes": ["Every transition is moved up by 0.05 eV, which without the coupling would make the least direct gap 0.59 eV, as in HSE06. The coupling narrows r²SCAN's least direct gap by 0.01 eV, to 0.53 eV, which the shift makes 0.58 eV. It narrows r²SCAN's band gap by 0.01 eV, and the same change turns the 0.59 eV in HSE06 into 0.58 eV.", "Direct absorption that is under 1 per μm, but can still matter in a thick piece, begins at the least direct gap of 0.58 eV.", "The polarisations' onsets lie close together: their spread, from where one reaches 1 per μm to where all do, is 0.02 eV.", "Up to 8 eV, the mean ε₂, smoothed, has peaks of 31 at 1.8 eV and 18 at 4.1 eV.", "Light of 589 nm lies above the direct gap, so the index there is the real part of a complex one, which we haven't tested and which can change fast with the wavelength. The mean index doesn't rise from 656 nm to 486, where it is 5.24 and 3.97, so it has no Abbe number.", "Sunlight (AM1.5G) offers 63.1 mA/cm² above the band gap of 0.58 eV, of which a film 500 nm thick on a mirror, with no reflection at its front, absorbs 47.8. With only the radiative loss of a perfect absorber with that gap, a film's efficiency would be 13.6%.", "Without the coupling, by the same functional and shift, absorption would reach 1 per μm at 1.04 eV, which is 0.45 eV above its band gap of 0.59 eV; at 589 nm the absorption would be 62 per μm and the index 4.60; a film's efficiency would be 13.8%."]}, "run_times": {"this_property": ["r²SCAN single point (12 atoms, 75 k-points): 12 s on 4 vCPUs (AMD EPYC).", "HSE06 single point with band energies (12 atoms, 75 k-points, bands at 5 k-points): 46 s on 16 vCPUs (AMD EPYC).", "r²SCAN+SOC single point with band energies (12 atoms, 75 k-points, with a search for the band edges over many further k-points): 31 s on 16 vCPUs (AMD EPYC).", "r²SCAN+SOC ground state and band symmetries (12 atoms, 6×6×6 k-mesh): 99 s on 16 vCPUs (AMD EPYC).", "r²SCAN+SOC single point with independent-particle optics (12 atoms, 245 k-points, 6,615-point k-mesh for the optics, 162 empty bands): 45 min on 32 vCPUs (AMD EPYC).", "r²SCAN single point with independent-particle optics (12 atoms, 245 k-points, 6,615-point k-mesh for the optics, 81 empty bands): 7.8 min on 16 vCPUs (AMD EPYC).", "r²SCAN single point with independent-particle optics (12 atoms, 144 k-points, 81 empty bands): 12 min on 4 vCPUs (AMD EPYC).", "Together these used 28 vCPU-hours."]}}